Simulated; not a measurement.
{"formula": "MgHgSe2", "space_group": "I-42d", "property": "relaxed structure and formation energy", "method": {"name": "r²SCAN+rVV10", "program": "dft"}, "notes": ["A learned potential took the relaxation's first steps, and DFT finished it. No distortion of lower symmetry was looked for, except any that an order of spins or orbitals brings, so the crystal may be unstable against one.", "The values with spin–orbit coupling rest on a further run, with no atom moved. All the others leave it out.", "The hull is built from a list of measured and predicted phases of these elements, in the same method. Most of those were relaxed by a learned potential and then loosely by DFT, which in a few left the potential's cell as it was.", "The formation energy is relative to hcp Mg, solid Hg and trigonal Se.", "The gap in r²SCAN+rVV10 is typically 20 to 30% too narrow, by our tests."], "caution": "Some of these results are doubtful; see the notes after them.", "values": {"formation_energy_eV_per_atom": -0.827, "energy_above_hull_meV_per_atom": 36, "cohesive_energy_eV_per_atom": 2.82, "band_gap_eV": 1.21, "gap_is_direct": true, "least_direct_gap_eV": 1.21, "density_g_per_cm3": 5.79, "volume_Å3_per_atom": 27.43, "magnetic_order": "none", "formation_energy_with_spin_orbit_eV_per_atom": -0.832, "band_gap_with_spin_orbit_eV": 1.12, "least_direct_gap_with_spin_orbit_eV": 1.12, "dimensions_of_bonding": 3, "is_polar": false, "nearest_neighbours_Å": {"Mg–Se": 2.56, "Hg–Se": 2.67}, "neighbours": {"Mg": "4 Se at 2.56 Å [MgSe₄ tetrahedron]", "Hg": "4 Se at 2.67 Å [HgSe₄ tetrahedron]", "Se": "2 Mg at 2.56 Å and 2 Hg at 2.67 Å"}, "lowest_mixture_of_other_formulas": [{"formula": "HgSe", "space_group": "P3_221", "share_of_atoms": 0.5, "formation_energy_eV_per_atom": -0.254, "structure_is_from": "the Materials Project"}, {"formula": "MgSe", "space_group": "Fm-3m", "share_of_atoms": 0.5, "formation_energy_eV_per_atom": -1.473, "structure_is_from": "the Materials Project"}], "energy_above_that_mixture_meV_per_atom": 36}, "structure": {"cell": {"a": 6.01, "c": 12.147}, "sites": [["Mg", "4a", 0, 0, 0], ["Hg", "4b", 0, 0, 0.5], ["Se", "8d", 0.2347, 0.25, 0.125]], "relaxed_in": "r²SCAN+rVV10", "before_relaxation": {"source": "a calculated one from the Alexandria database", "space_group": "I-42d", "cell": {"a": 6.118, "c": 12.327}, "sites": [["Mg", "4a", 0, 0, 0], ["Hg", "4b", 0, 0, 0.5], ["Se", "8d", 0.2338, 0.25, 0.125]]}}, "notes_on_the_results": {"notes": ["Through its 4 Se, Mg shares corners with 4 Mg (Mg–Se–Mg 113°) and 8 Hg. Through its 4 Se, Hg shares corners with 8 Mg and 4 Hg (Hg–Se–Hg 107°).", "The HgSe in the mixture lies 24 meV per atom below its usual form, which is in space group F-43m (COD 9000047).", "Another structure of this formula, one from Alexandria in space group Pmn2_1, lies 2 meV per atom below the crystal, which counts as a tie, and has nearly the same volume.", "No moments survive from a start with parallel spins.", "The band gap is direct, at Γ."], "on_the_method": {"known_error": "On compounds with a large volume per atom in our tests, it missed measured formation enthalpies by 0.06 eV per atom and volumes by 1.7% on average. Its competing phases and elements may have used any of our builds. Put on one zero, their energies agreed within 0.13 meV per atom in nine of ten, but about one magnetic run in fifty ended in another state."}}, "run_times": {"relaxation_and_ground_state": ["The learned potential PET-MAD, first guess at the structure, which DFT may not use (8 atoms): 12 s on 4 vCPUs (AMD EPYC).", "r²SCAN+rVV10 single point, 3 runs (8 atoms): from 7 s (32 k-points) to 14 s (75 k-points, spin-polarised) on 4 vCPUs (AMD EPYC), summing to 32 s.", "r²SCAN+rVV10 relaxation (8 atoms, 75 k-points, 5 steps): 12 s on 4 vCPUs (AMD EPYC).", "r²SCAN+rVV10 single point with band energies, 2 runs (8 atoms, 75 k-points): 11 s (bands at 3 k-points) and 14 s (bands at 49 k-points) on 4 vCPUs (AMD EPYC).", "r²SCAN+rVV10+SOC single point with band energies (8 atoms, 32 k-points, bands at 8 k-points): 19 s on 4 vCPUs (AMD EPYC).", "Together these used 6.7 vCPU-minutes."]}}